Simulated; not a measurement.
{"formula": "CuInSeS", "space_group": "R3m", "property": "optical response and colour of a metal", "method": {"name": "r²SCAN", "program": "dft", "known_error": "In our tests on 21 metals, its reflectance near 633 nm missed the measured one by 4 percentage points in the median, but by 19 to 28 in copper, TiN and AuAl₂, and in an earlier test by 38 in VN."}, "notes": ["The spectrum is that of independent particles, without local fields or spin–orbit coupling. The free electrons' damping isn't calculated, but taken as 0.1 eV. The transitions between bands are smeared by 0.1 eV, and their lifetimes, which would smooth peaks and dips, are left out.", "A reflectance is a flat surface's at normal incidence, and the colour is that of its mirror reflection in daylight. They and ε are means over polarisations. The film is free-standing and has that mean ε, and the sunlight is AM1.5G. The sphere is far smaller than the wavelength, and a value for a range is a mean over photon energy.", "r²SCAN puts the filled d bands of Cu too high, so any transitions from them begin too low, in a true metal by some tenths of an eV.", "The remaining notes are on the crystal's structure and ground state.", "r²SCAN puts Cu's and Ag's filled d levels too high, so such a compound's gap is typically 0.6 to 1.1 eV too narrow, and can close."], "caution": "Some of these results are doubtful; see the notes after them.", "values": {"unscreened_plasma_energy_of_free_electrons_eV": null, "polarisation_of_plasmon_and_onset": "none, as they are those of the mean ε", "lowest_plasmon_eV": null, "interband_onset_eV": null, "reflectance_percent": {"450 nm": 26, "550 nm": 23, "633 nm": 24, "650 nm": 24}, "permittivity_at_633_nm": {"ε1": 6.0, "ε2": 4.0}, "interband_ε2": {"0.5 eV": 5.0, "0.75 eV": 3.3, "1 eV": 3.4, "1.25 eV": 3.7, "1.5 eV": 4.5, "2 eV": 3.8, "3 eV": 4.4, "5 eV": 8.9}, "colour_CIELAB": {"L*": 56, "a*": 1, "b*": -3, "C*": 3}, "sunlight_absorbed_by_an_opaque_piece_percent": 75, "daylight_through_a_10_nm_film_percent": 66, "width_of_hyperbolic_range_eV": 0.0, "absorption_of_a_small_sphere_in_water_um2_per_um3": {"400 to 700 nm": 7.6, "700 to 1350 nm": 4.1}, "mean_interband_ε2_from_800_to_2500_nm": 3.8}, "structure": {"cell": {"a": 4.036, "c": 19.575}, "sites": [["Cu", "3a", 0, 0, 0], ["In", "3a", 0, 0, 0.4916], ["Se", "3a", 0, 0, 0.3625], ["S", "3a", 0, 0, 0.881]], "relaxed_in": "r²SCAN", "starting_structure": "a calculated one from the Alexandria database"}, "ground_state": {"method": "r²SCAN", "program": "dft", "energy_above_hull_meV_per_atom": 79, "magnetic_order": "none"}, "notes_on_the_results": {"notes": ["In this method it is a semimetal, whose few free carriers depend on how the Fermi level is smeared. Their plasma energy comes out about 1.1 eV (1.3 across c and 0.9 along c), which is too rough to count as a value, and the plasmon gets none either.", "Up to 8 eV, the mean ε₂ of the transitions between bands has local peaks of 5.5 at 1.7 eV and 9.7 at 5.2 eV. It is already over 1 at 0.3 eV, the lowest energy that is looked at, so no onset is given.", "At 633 nm, by axis, ε is 6.1 + 2.2i across c and 5.8 + 7.8i along c. Depending on the polarisation, it reflects 20% across c and 32% along c, a contrast of 12 points.", "Between 0.5 and 5 eV, a small sphere of it in water absorbs with its most prominent peak at 0.53 eV, where its cross-section for each volume is 6.2 μm² per μm³ and ε is −0.94 + 5.6i for the polarisation that absorbs most. By 5 eV that cross-section has risen further, to 27. The sphere's plasmon needs ε₁ near −3.5 and a small ε₂.", "From 5.70 eV to 6.99 eV, ε₁ is negative for one polarisation and positive for another, and that is the widest of several such stretches. But to count as hyperbolic it has to be larger in size than ε₂ in both, and no such range is 0.05 eV wide. Within that stretch it comes nearest at 6.66 eV, where ε is 1.1 + 7.8i across c and −0.98 + 6.6i along c.", "The remaining notes are on the crystal's structure and ground state.", "Another structure of this formula, one from the Materials Project in space group I2_12_12_1, lies 74 meV per atom below the crystal."]}, "run_times": {"this_property": ["r²SCAN single point with independent-particle optics (4 atoms, 864 k-points, 27 empty bands): 18 min on 4 vCPUs (AMD EPYC)."]}}